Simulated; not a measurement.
{"formula": "KLaTe2", "space_group": "R-3m", "property": "point defect", "of": {"defect": "Te vacancy"}, "method": {"name": "DD-RSH-CAM supercell at one k-point, with the atoms held where r²SCAN+rVV10 left them after a search in PBEsol, and corrected for its size", "program": "VASP 6.6.1, with our DFT code for the band gap and the permittivities, and pydefect 0.10.1 for the correction", "known_error": "Seven anion vacancies' levels were 0.2 eV from measured ones on average."}, "notes": ["Charges from +2 to 0 were calculated, in a supercell of 48 atoms whose images lie 12.7 Å apart. There, at one mean-value k-point, away from Γ, VASP relaxed six defect structures with PBEsol, and then, with r²SCAN+rVV10, the best at each charge that the defect held. A relaxation stops, often at its first step in the second functional, once it is predicted to gain under 4 meV more in the first or 8 meV in the second, and that gain is counted. One that runs out of steps may have up to 50 meV left. The size correction (after Kumagai and Oba) uses a static permittivity of 7.5 to 13.7 by axis.", "The remaining notes are on the crystal's structure and ground state.", "The gap in r²SCAN+rVV10 is typically 20 to 30% too narrow, by our tests.", "With spin–orbit coupling a gap in r²SCAN+rVV10 is usually too narrow, so it needn't be nearer the real one than the gap without."], "caution": "Some of these results are doubtful; see the notes after them.", "values": {"stable_charges": null, "transition_levels": null}, "structure": {"cell": {"a": 4.686, "c": 24.219}, "sites": [["K", "3a", 0, 0, 0], ["La", "3b", 0, 0, 0.5], ["Te", "6c", 0, 0, 0.2402]], "relaxed_in": "r²SCAN+rVV10", "starting_structure": "a measured one from the Crystallography Open Database"}, "ground_state": {"method": "r²SCAN+rVV10", "program": "our DFT code", "energy_above_hull_meV_per_atom": 0, "magnetic_order": "none"}, "notes_on_the_results": {"notes": ["VASP then ran DD-RSH-CAM on three of the defect's structures and on the perfect cell, with the atoms held. Those are the states that were stable in r²SCAN or might become so, and the hybrid hasn't tested any other charge. The valence-band top is the perfect cell's highest level, moved by r²SCAN's step from its k-point to the true top, and the gap of 2.6 eV is DD-RSH-CAM's by our DFT code. These values leave out spin–orbit coupling, which narrows the ground state's gap by 0.25 eV. DD-RSH-CAM's share of exact exchange falls from 100% at short range to 18% at long range, which is the inverse of the crystal's electronic permittivity, and is half way between at 0.4 Å.", "Its levels in DD-RSH-CAM aren't settled, since at a charge of 0 a carrier has a wide orbital, which in so small a cell gains up to 0.3 eV too much by exchange with itself.", "Counting from the valence-band top, the study from r²SCAN+rVV10's energies, in HSE06's gap of 2.2 eV, has (+2/+1) at 1.32 eV; (+1/0) not settled. That puts (+2/+1) 0.88 eV below HSE06's conduction-band bottom.", "These further numbers aren't settled. By DD-RSH-CAM's own states, at +2, +1 and 0, (+2/+1) lies 0.78 eV below the conduction-band bottom, and (+1/0) lies 0.02 eV below the conduction-band bottom. The energy of so spread an electron depends on the cell. At its one k-point, the perfect crystal's lowest empty level lies 0.17 eV above the conduction-band bottom, and the electron gains up to 0.26 eV by exchange with itself."]}, "run_times": {"this_property": ["Our DFT code, r²SCAN DFPT permittivity and Born charges with their ground state (4 atoms, 108 k-points, further k-points of its own for the field's response): 37 s on 4 vCPUs (AMD EPYC).", "Our DFT code, RPA@r²SCAN dielectric matrix at one q-point with its ground state (4 atoms, 4 k-points, 640 empty bands, 150 eV screening cutoff): 5 s on 16 vCPUs (AMD EPYC).", "Our DFT code, DD-RSH-CAM single point (4 atoms, 64 k-points): 19 s on 16 vCPUs (AMD EPYC).", "Our DFT code, DD-RSH-CAM's screened stand-in single point with band energies (4 atoms, 64 k-points, bands at 1 k-point): 28 s on 16 vCPUs (AMD EPYC).", "Our DFT code, r²SCAN single point, 2 runs (4 atoms): 5 s (64 k-points) and 7 s (256 k-points) on 4 vCPUs (AMD EPYC).", "Our DFT code, r²SCAN single point with band energies, 2 runs (4 atoms, 64 k-points): 5 s (bands at 13 k-points) and 7 s (bands at 48 k-points) on 4 vCPUs (AMD EPYC).", "Our DFT code, HSE06 single point with band energies (4 atoms, 64 k-points, bands at 1 k-point): 24 s on 16 vCPUs (AMD EPYC).", "Our DFT code, r²SCAN single point with band energies (4 atoms, 108 k-points, bands at 4 k-points): 6 s on 4 vCPUs (AMD EPYC).", "Our DFT code, r²SCAN DFPT Γ-point phonons, permittivity and Born charges with their ground state (4 atoms, 108 k-points, further k-points of its own for the field's response): 29 s on 4 vCPUs (AMD EPYC).", "pydefect, finite-size charge corrections, 7 runs: 2 to 3 s each on 4 vCPUs (AMD EPYC), summing to 15 s.", "Its runs, timed or not, include those on the perfect crystal, and the semilocal search for the defect's structures."]}}